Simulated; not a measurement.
{"material": "amorphous SiO₂/largely crystalline HfO₂ with an oxide layer of 75% V and 25% Tc", "family": "dipole layers between amorphous silica and largely crystalline hafnia", "design": {"dopant": "Tc", "codopant": "V", "share": 75}, "added_cations_1e14_per_cm2": {"Tc": 1.81, "V": 5.44}, "method": "Learned potentials made this structure. NEP89 quenched the two films, and PET-MAD relaxed them, and then, with every mass set to 25 u, melted the middle of the stack at 5000 K, held it at 3200 K for 4.5 ps, cooled it to 1400 K in 9 ps and then to 100 K, and relaxed it. r²SCAN at 500 eV (PAW, Γ point, dipole correction) then relaxed it for up to 12 steps, towards 0.12 eV/Å. Atoms tagged 0 stayed where the potentials put them, and those tagged 2 moved as one body. The undoped stacks' and crystalline oxides' values were calculated beforehand in the DFT code, with the same PAW files. A threshold shift is the vacuum step of a blank, which is the same stack with a layer of HfO₂, less this stack's. In trials with Tc alone, no chain of bonds joined the silica to the hafnia in 8 of 11 cells. The shift of such a cell is that of two separate faces with the oxide between them, and not of a bonded gate stack.", "check_against_measurements": "This method missed its check: for six elements, differences between mean shifts were 0.32 V off, where 0.25 was allowed and predicting no change gives 0.44. That supports a large change's direction, and not its size. The other quantities are unchecked. No measured shift was compared for Tc. No measured shift was compared for V.", "limits": "There is no silicon channel, gate metal or fixed charge, and the layer was put at the interface by hand. The potentials have no explicit long-range electrostatics. PET-MAD's energies favour large dipoles more than r²SCAN's do, so it probably exaggerates differences between layers. The slab's free faces can set its gap. The melt's height is fixed by an assumed volume for each oxide, which the added thickness mostly repeats.", "note": "This is one small glass. Its step scatters from glass to glass by 0.6 to 1.2 V, depending on the layer, so only the mean of many is a prediction. A state's shares are as the DFT code divides it among the atoms, and another division would give other shares.", "zero_of_the_shifts": "The blank only adds HfO₂ to HfO₂, which should shift nothing, yet its vacuum step lies 0.26 ± 0.05 V from that of the stack with no layer, for an unknown cause. So the zero of these shifts is unsure by about that much, and those from the blank were mostly more negative than the measured ones. This layer's mean shift is negative from the blank and positive from the stack with no layer, so the calculation doesn't show which way it moves a threshold.", "r2SCAN": {"vacuum_step_hafnia_less_silica_eV": -1.785, "slab_gap_eV": 1.047, "highest_filled_state_shares": {"O": 0.94, "Si": 0.0, "Hf": 0.06, "V": 0.0, "Tc": 0.0}, "lowest_empty_state_shares": {"O": 0.46, "Si": 0.0, "Hf": 0.03, "V": 0.0, "Tc": 0.5}, "threshold_shift_V": 0.402, "largest_force_left_eV_per_angstrom": 0.295, "dopants": {"Tc": {"effective_coordination_number": 4.22, "oxygen_bond_angstrom": 1.749, "share_of_its_oxygens_on_Si": 0.0, "share_of_its_oxygens_on_Hf": 0.67}, "V": {"effective_coordination_number": 3.78, "oxygen_bond_angstrom": 1.712, "share_of_its_oxygens_on_Si": 0.06, "share_of_its_oxygens_on_Hf": 0.44}}, "Si_O_Si_bridges": 47, "oxygens_on_one_Si": 2, "O_O_bonds": 0}, "structure_from_the_learned_potentials": {"cell_angstrom": [10.5, 10.5, 31.0], "elements": "O O O O O O O O Si O Si O O O Si O Si O O Si O Si O O Si Si Si O O O Si O O O Si O Si O O O Si O O O O O O O O Si Si Si Si O Si O O O O Si O O Si O Si O Si O O O Si Si Hf O O Hf Hf O O O O Hf O O O O O Hf O Hf O O O O Hf O O Hf O Hf O Hf O O O O O O Hf O O O O Hf Hf Hf O Hf O O Hf O O O Hf O Hf O O O Hf Hf O O Hf O Hf O O O Hf O Hf O O O O O O O V O O Tc O O V O O O O V O O O O Tc V O O V O V O", "tags": "001010101101101100101000000111100101010101101000101000101111001110101011212122221212212111121121211212122211222212112122112122122122112111121211111111111111111111111111111111", "positions_angstrom": [[5.346, 7.885, 5.695], [6.791, 5.822, 6.096], [9.151, 0.09, 10.08], [0.037, 2.566, 6.911], [6.2, 5.866, 12.518], [3.437, 4.273, 8.33], [8.788, 5.547, 12.303], [1.665, 0.792, 5.943], [3.794, 9.036, 11.463], [6.537, 10.207, 10.471], [1.586, 2.216, 6.705], [7.315, 4.888, 10.21], [0.792, 9.319, 10.596], [2.336, 8.826, 7.441], [7.669, 0.612, 9.732], [1.771, 3.531, 10.102], [7.77, 0.373, 6.544], [4.191, 5.452, 6.072], [7.262, 3.484, 12.544], [1.474, 7.513, 7.918], [5.302, 1.814, 12.307], [8.383, 5.905, 6.365], [7.542, 0.557, 8.139], [5.347, 9.317, 7.892], [9.937, 8.491, 6.155], [5.214, 8.133, 9.006], [2.143, 9.734, 6.08], [0.47, 4.063, 12.223], [5.199, 8.743, 12.219], [3.98, 8.612, 9.904], [10.392, 0.051, 11.114], [5.153, 6.782, 8.091], [8.458, 3.424, 8.23], [0.181, 8.163, 18.001], [2.932, 2.97, 9.145], [3.421, 0.095, 11.586], [5.375, 6.476, 6.494], [7.983, 8.526, 17.218], [8.534, 5.994, 7.99], [2.599, 8.074, 11.945], [9.028, 3.075, 6.732], [7.622, 0.838, 12.948], [9.879, 4.956, 9.979], [8.937, 9.77, 6.245], [0.435, 6.745, 11.676], [9.098, 7.178, 5.618], [3.725, 9.862, 5.639], [1.899, 6.135, 7.138], [7.388, 2.006, 10.51], [8.52, 4.809, 9.101], [6.555, 8.814, 11.312], [2.922, 4.879, 6.899], [5.168, 9.394, 6.263], [10.449, 7.977, 7.61], [8.474, 9.961, 13.201], [0.84, 8.941, 5.376], [6.436, 7.781, 10.055], [0.554, 1.519, 11.165], [7.812, 8.747, 12.298], [1.332, 2.889, 11.52], [6.382, 10.398, 5.83], [2.355, 1.893, 8.092], [1.35, 7.832, 10.93], [4.034, 2.219, 10.06], [6.894, 1.991, 12.078], [8.192, 1.866, 6.036], [3.887, 1.644, 11.588], [2.261, 3.598, 6.107], [1.69, 7.196, 9.477], [8.988, 4.465, 5.881], [10.19, 5.328, 11.538], [7.367, 4.938, 11.846], [3.886, 2.4, 25.199], [6.822, 1.681, 19.696], [2.596, 4.154, 25.569], [5.425, 7.645, 20.255], [1.22, 4.152, 24.099], [0.098, 9.403, 23.802], [7.878, 5.896, 23.608], [7.872, 9.398, 23.608], [2.695, 2.489, 12.321], [3.882, 9.4, 25.199], [9.93, 6.109, 16.399], [5.351, 5.902, 23.801], [5.036, 7.651, 25.62], [6.738, 4.074, 21.987], [2.624, 9.401, 23.616], [2.683, 2.564, 21.505], [0.437, 0.548, 15.861], [0.218, 0.496, 19.969], [9.394, 9.344, 19.995], [7.842, 7.649, 25.56], [3.827, 4.166, 21.366], [6.05, 2.892, 17.357], [1.219, 7.654, 24.101], [9.152, 7.461, 21.57], [2.591, 0.651, 25.57], [9.233, 10.024, 16.515], [9.278, 5.89, 19.328], [3.888, 5.9, 25.197], [1.39, 9.287, 20.038], [6.471, 4.152, 24.094], [6.766, 0.651, 21.993], [10.283, 7.653, 25.624], [5.038, 4.151, 25.621], [2.594, 7.654, 25.572], [6.211, 4.483, 15.022], [1.387, 4.172, 21.987], [9.131, 9.4, 25.192], [2.628, 5.904, 23.615], [0.1, 2.403, 23.803], [5.347, 9.403, 23.804], [1.38, 7.649, 21.952], [9.132, 2.402, 25.192], [0.075, 7.659, 20.18], [8.025, 2.047, 18.05], [5.034, 0.652, 25.623], [2.684, 9.214, 21.557], [7.841, 0.654, 25.556], [10.281, 0.652, 25.62], [7.857, 5.834, 21.478], [5.015, 0.501, 18.152], [7.844, 4.154, 25.569], [3.795, 6.392, 19.546], [6.464, 0.653, 24.091], [7.874, 2.41, 23.608], [8.066, 9.495, 21.492], [0.103, 5.904, 23.808], [10.285, 4.15, 25.622], [1.919, 0.71, 18.263], [1.217, 0.652, 24.099], [9.132, 5.9, 25.194], [6.575, 6.086, 20.017], [6.199, 7.334, 15.238], [6.466, 7.652, 24.09], [1.794, 0.588, 21.912], [2.799, 5.828, 21.446], [6.671, 7.789, 21.95], [9.957, 10.207, 12.618], [2.626, 2.399, 23.617], [0.095, 4.156, 20.247], [5.348, 2.403, 23.803], [7.911, 2.462, 21.456], [9.318, 0.846, 21.455], [2.859, 4.121, 18.496], [4.297, 1.531, 20.626], [8.62, 9.526, 14.708], [3.96, 7.514, 21.722], [4.065, 6.003, 14.198], [0.106, 4.167, 18.029], [6.689, 7.517, 16.959], [9.655, 0.788, 18.265], [4.246, 9.545, 20.297], [2.027, 0.935, 16.55], [8.267, 3.822, 17.032], [1.232, 5.898, 20.072], [6.355, 4.381, 16.748], [0.76, 8.308, 15.452], [3.191, 10.402, 15.912], [1.133, 2.407, 20.171], [2.309, 6.466, 17.025], [0.774, 7.291, 16.679], [4.898, 5.265, 17.15], [2.45, 2.519, 16.181], [6.642, 9.51, 19.937], [7.337, 5.937, 17.348], [5.394, 0.442, 19.756], [3.409, 5.544, 18.072], [5.508, 7.915, 18.052], [8.92, 2.972, 19.67], [9.334, 5.15, 17.701], [9.231, 4.301, 21.682], [5.628, 6.002, 14.197], [7.826, 0.823, 16.532]]}, "structure_after_r2SCAN": {"cell_angstrom": [10.5, 10.5, 31.0], "elements": "O O O O O O O O Si O Si O O O Si O Si O O Si O Si O O Si Si Si O O O Si O O O Si O Si O O O Si O O O O O O O O Si Si Si Si O Si O O O O Si O O Si O Si O Si O O O Si Si Hf O O Hf Hf O O O O Hf O O O O O Hf O Hf O O O O Hf O O Hf O Hf O Hf O O O O O O Hf O O O O Hf Hf Hf O Hf O O Hf O O O Hf O Hf O O O Hf Hf O O Hf O Hf O O O Hf O Hf O O O O O O O V O O Tc O O V O O O O V O O O O Tc V O O V O V O", "tags": "001010101101101100101000000111100101010101101000101000101111001110101011212122221212212111121121211212122211222212112122112122122122112111121211111111111111111111111111111111", "positions_angstrom": [[5.346, 7.885, 5.695], [6.791, 5.822, 6.096], [9.062, 0.113, 10.177], [0.037, 2.566, 6.911], [6.147, 5.928, 12.452], [3.437, 4.273, 8.33], [8.749, 5.548, 12.304], [1.665, 0.792, 5.943], [3.748, 9.049, 11.429], [6.46, 10.244, 10.468], [1.586, 2.216, 6.705], [7.3, 4.91, 10.192], [0.659, 9.283, 10.666], [2.336, 8.826, 7.441], [7.61, 0.639, 9.737], [1.744, 3.489, 10.1], [7.77, 0.373, 6.544], [4.191, 5.452, 6.072], [7.159, 3.538, 12.537], [1.474, 7.513, 7.918], [5.25, 1.808, 12.328], [8.383, 5.905, 6.365], [7.542, 0.557, 8.139], [5.347, 9.317, 7.892], [9.937, 8.491, 6.155], [5.214, 8.133, 9.006], [2.143, 9.734, 6.08], [0.421, 4.027, 12.232], [5.144, 8.754, 12.204], [3.962, 8.592, 9.888], [10.31, 0.041, 11.199], [5.153, 6.782, 8.091], [8.458, 3.424, 8.23], [-0.719, 8.332, 17.626], [2.932, 2.97, 9.145], [3.38, 0.107, 11.531], [5.375, 6.476, 6.494], [7.081, 8.457, 17.095], [8.534, 5.994, 7.99], [2.551, 8.109, 11.931], [9.028, 3.075, 6.732], [7.59, 0.917, 12.938], [9.866, 4.941, 9.995], [8.937, 9.77, 6.245], [0.431, 6.703, 11.706], [9.098, 7.178, 5.618], [3.725, 9.862, 5.639], [1.899, 6.135, 7.138], [7.306, 2.043, 10.494], [8.52, 4.809, 9.101], [6.506, 8.851, 11.308], [2.922, 4.879, 6.899], [5.168, 9.394, 6.263], [10.449, 7.977, 7.61], [8.364, 10.011, 13.234], [0.84, 8.941, 5.376], [6.434, 7.809, 10.059], [0.511, 1.489, 11.211], [7.751, 8.803, 12.302], [1.294, 2.865, 11.52], [6.382, 10.398, 5.83], [2.355, 1.893, 8.092], [1.293, 7.821, 10.946], [4.04, 2.245, 10.068], [6.826, 2.037, 12.064], [8.192, 1.866, 6.036], [3.851, 1.651, 11.578], [2.261, 3.598, 6.107], [1.652, 7.215, 9.488], [8.988, 4.465, 5.881], [10.16, 5.304, 11.555], [7.32, 4.977, 11.823], [2.89, 2.426, 25.05], [5.967, 1.705, 19.559], [1.601, 4.179, 25.42], [4.481, 7.666, 20.079], [0.225, 4.178, 23.95], [-0.898, 9.428, 23.654], [6.882, 5.921, 23.46], [6.877, 9.423, 23.459], [2.662, 2.484, 12.319], [2.887, 9.426, 25.051], [9.063, 6.131, 16.178], [4.356, 5.927, 23.653], [4.041, 7.676, 25.472], [5.777, 4.098, 21.824], [1.629, 9.426, 23.468], [1.681, 2.611, 21.381], [-0.194, 0.371, 16.014], [-0.648, 0.521, 19.88], [8.47, 9.395, 19.776], [6.847, 7.675, 25.412], [2.854, 4.172, 21.227], [5.214, 2.915, 17.191], [0.224, 7.679, 23.952], [8.188, 7.516, 21.36], [1.596, 0.676, 25.422], [8.459, 9.97, 16.666], [8.386, 5.979, 19.074], [2.892, 5.926, 25.048], [0.476, 9.248, 19.863], [5.476, 4.178, 23.945], [5.728, 0.661, 21.785], [9.287, 7.679, 25.476], [4.043, 4.177, 25.473], [1.599, 7.679, 25.424], [5.454, 4.478, 14.802], [0.411, 4.227, 21.844], [8.135, 9.426, 25.043], [1.632, 5.93, 23.467], [-0.895, 2.429, 23.654], [4.351, 9.428, 23.655], [0.396, 7.664, 21.806], [8.137, 2.427, 25.044], [-0.88, 7.68, 19.968], [7.152, 2.101, 17.872], [4.038, 0.678, 25.475], [1.724, 9.201, 21.419], [6.845, 0.679, 25.408], [9.286, 0.677, 25.472], [6.876, 5.878, 21.35], [4.108, 0.616, 18.208], [6.848, 4.18, 25.421], [2.906, 6.321, 19.407], [5.468, 0.678, 23.943], [6.879, 2.435, 23.46], [7.135, 9.501, 21.315], [-0.892, 5.929, 23.659], [9.29, 4.176, 25.474], [1.153, 0.78, 18.416], [0.222, 0.678, 23.95], [8.137, 5.925, 25.046], [5.644, 6.126, 19.858], [5.36, 7.324, 15.089], [5.471, 7.678, 23.942], [0.811, 0.597, 21.722], [1.832, 5.845, 21.301], [5.7, 7.799, 21.806], [9.879, 10.226, 12.723], [1.63, 2.424, 23.468], [-0.865, 4.228, 20.075], [4.353, 2.428, 23.655], [6.989, 2.531, 21.3], [8.333, 0.858, 21.309], [2.033, 4.045, 18.334], [3.389, 1.598, 20.617], [8.292, 9.594, 14.754], [2.988, 7.521, 21.551], [3.616, 5.951, 13.478], [-0.766, 4.203, 17.868], [5.777, 7.482, 16.818], [8.868, 0.952, 18.175], [3.367, 9.614, 20.288], [1.402, 0.627, 16.701], [7.436, 3.823, 16.779], [0.304, 5.941, 19.903], [5.503, 4.393, 16.531], [0.246, 8.04, 15.091], [2.369, 9.786, 16.369], [0.127, 2.476, 20.07], [1.387, 6.378, 16.973], [-0.036, 7.263, 16.431], [4.027, 5.265, 16.918], [2.1, 2.011, 16.062], [5.726, 9.511, 19.791], [6.441, 5.895, 17.22], [4.522, 0.531, 19.81], [2.571, 5.476, 17.925], [4.578, 7.887, 17.908], [7.945, 3.103, 19.514], [8.464, 5.173, 17.476], [8.28, 4.376, 21.536], [5.12, 6.014, 13.897], [6.912, 0.652, 16.611]]}, "run_times": ["melt and quench of 2 cells with the learned potential PET-MAD, 64 runs (174 atoms): 2,580 to 5,944 s each on 4 vCPUs (AMD EPYC, Intel Xeon).", "r²SCAN relaxation, 127 runs (174 atoms): 127 to 1,290 s each on 16 vCPUs (AMD EPYC, Intel Xeon).", "HSE06 single point, 4 runs (174 atoms): 1,443 to 2,003 s each on 16 vCPUs (Intel Xeon)."]}